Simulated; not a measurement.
{"formula": "Pd5ZnS", "space_group": "P4/mmm", "property": "relaxed structure and formation energy", "method": {"name": "r²SCAN", "program": "dft", "known_error": "On alloys and other crystals with few anions or none in our tests, it missed measured formation enthalpies by 0.05 eV per atom and volumes by 1.5% on average. Its competing phases and elements may have used any of our builds. Put on one zero, their energies agreed within 0.13 meV per atom in nine of ten, but about one magnetic run in fifty ended in another state."}, "notes": ["A learned potential took the relaxation's first steps, and DFT finished it. No distortion of lower symmetry was looked for, except any that an order of spins or orbitals brings, so the crystal may be unstable against one.", "The hull is built from a list of measured and predicted phases of these elements, in the same method. Most of those were relaxed by a learned potential and then loosely by DFT, which in a few left the potential's cell as it was.", "In our tests the cohesive energies of 22 transition metals missed by 0.4 eV per atom on average, and a compound carries its elements' errors in proportion.", "The states at the Fermi level are averaged over about 0.1 eV.", "A label such as Pd1 counts that element's sites, in the structure's order.", "Our list of phases has no other structure of this formula, so none was compared."], "structure": {"cell": {"a": 3.913, "c": 6.812}, "sites": [["Pd", "1a", 0, 0, 0], ["Pd", "4i", 0, 0.5, 0.2846], ["Zn", "1c", 0.5, 0.5, 0], ["S", "1b", 0, 0, 0.5]], "relaxed_in": "r²SCAN", "before_relaxation": {"source": "a calculated one, made by putting other elements into a structure from the Materials Project or the Crystallography Open Database and relaxing it with the learned potential PET-OMat", "space_group": "P4/mmm", "cell": {"a": 3.949, "c": 6.838}, "sites": [["Pd", "1a", 0, 0, 0], ["Pd", "4i", 0, 0.5, 0.2866], ["Zn", "1c", 0.5, 0.5, 0], ["S", "1b", 0, 0, 0.5]]}}, "values": {"formation_energy_eV_per_atom": -0.356, "energy_above_hull_meV_per_atom": 5, "cohesive_energy_eV_per_atom": 3.92, "band_gap_eV": 0.0, "states_at_fermi_level_per_eV_per_atom": 0.31, "unenhanced_sommerfeld_coefficient_mJ_per_K2_per_mol_of_atoms": 0.72, "density_g_per_cm3": 10.02, "volume_Å3_per_atom": 14.9, "magnetic_order": "none", "dimensions_of_bonding": 3, "is_polar": false, "nearest_neighbours_Å": {"Pd–S": 2.45, "Pd–Pd": 2.75, "Pd–Zn": 2.75}, "neighbours": {"Pd1": "8 Pd at 2.75 Å and 4 Zn at 2.77 Å [cuboctahedron]", "Pd2": "2 S at 2.45 Å (106° apart), 7 Pd (2 at 2.75, 4 at 2.77 and 1 at 2.93 Å) and 2 Zn at 2.75 Å", "Zn": "12 Pd (8 at 2.75 and 4 at 2.77 Å) [cuboctahedron]", "S": "8 Pd at 2.45 Å [SPd₈ cube]"}, "shortest_distances_of_other_pairs_Å": {"Zn–Zn": 3.91}, "lowest_mixture_of_other_formulas": [{"formula": "Pd3S", "space_group": "Cmcm", "share_of_atoms": 0.571, "formation_energy_eV_per_atom": -0.27, "structure_is_from": "the Materials Project"}, {"formula": "Pd2Zn", "space_group": "Pnma", "share_of_atoms": 0.429, "formation_energy_eV_per_atom": -0.48, "structure_is_from": "the Materials Project"}], "energy_above_that_mixture_meV_per_atom": 5}, "notes_on_the_results": {"notes": ["The formation energy is relative to fcc Pd (ferromagnetic in r²SCAN, unlike the real metal; the moments lower that metal by about 10 meV per Pd atom), hcp Zn and orthorhombic S₈.", "The relaxed crystal is itself among the listed phases, one built by analogy with a form of Pd₅ZnSe.", "No lower state came from starting with parallel spins."]}, "run_times": {"relaxation_and_ground_state": ["The learned potential PET-MAD, first guess at the structure, which DFT may not use (7 atoms): 13 s on 4 vCPUs (Intel Xeon).", "r²SCAN single point, 5 runs (7 atoms): from 5 s (96 k-points, spin-polarised) to 20 s (810 k-points) on 4 vCPUs, summing to 54 s.", "r²SCAN relaxation, 2 runs (7 atoms, 5 steps): 8 s (384 k-points) and 22 s (810 k-points) on 4 vCPUs.", "r²SCAN single point with band energies (7 atoms, 392 k-points, bands at 205 k-points): 8 s on 4 vCPUs (AMD EPYC 9R45).", "Together these used 7.0 vCPU-minutes."]}}